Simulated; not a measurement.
{"formula": "B", "space_group": "Pnnm", "property": "point defect", "of": {"defect": "B vacancy", "site": ["B", "4g", 0.3302, 0.9807, 0]}, "method": {"name": "HSE06 supercell at one k-point, with the atoms held where r²SCAN left them after a search in PBEsol, and corrected for its size", "program": "VASP 6.6.1, with our DFT code for the band gap and the permittivities, and pydefect 0.10.1 for the correction", "known_error": "This sort of defect wasn't checked systematically, but donors' levels deeper than 0.1 eV were 0.3 eV from measured ones on average, and anion vacancies' 0.5 eV."}, "notes": ["The remaining notes are on the crystal's structure and ground state.", "A real form can lie above another if it is made at high pressure or temperature. DFT can also misrank two forms, as r²SCAN puts rutile above anatase, and hcp Co above bcc.", "The gap in r²SCAN is typically 20 to 30% too narrow, by our tests."], "caution": "The crystal's structure or ground state is in some doubt; see the notes after the results.", "values": {"host_band_gap_eV": 2.21, "stable_charges": [1, 0, -1], "transition_levels": [{"charges": "+1/0", "above_valence_band_eV": 1.07, "below_conduction_band_eV": 1.14}, {"charges": "0/-1", "above_valence_band_eV": 1.81, "below_conduction_band_eV": 0.4}]}, "structure": {"cell": {"a": 5.032, "b": 5.6, "c": 6.935}, "sites": [["B", "4g", 0.1479, 0.2292, 0], ["B", "4g", 0.3302, 0.9807, 0], ["B", "4g", 0.3357, 0.4924, 0], ["B", "8h", 0.1531, 0.4072, 0.2081], ["B", "8h", 0.1606, 0.7192, 0.1253]], "relaxed_in": "r²SCAN", "starting_structure": "a calculated one from the Materials Project"}, "ground_state": {"method": "r²SCAN", "program": "our DFT code", "energy_above_hull_meV_per_atom": 29, "magnetic_order": "none"}, "notes_on_the_results": {"notes": ["Charges from +3 to −1 were calculated, in a supercell of 112 atoms whose images lie 10.1 Å apart. There, at one mean-value k-point, away from Γ, VASP relaxed 13 defect structures with PBEsol, and then, with r²SCAN, the best at each charge that the defect held. A relaxation stops, often at its first step in the second functional, once it is predicted to gain under 4 meV more in the first or 8 meV in the second, and that gain is counted. One that runs out of steps may have up to 50 meV left. The size correction (after Kumagai and Oba) uses a static permittivity of 9 to 21 by axis. Of three sites it is on the one that is lowest at a charge of +1, by 1.93 and 2.67 eV in PBEsol. Its other charges were started only there, and on another site its levels may differ. Of the five sites that B has, only three were calculated.", "VASP then ran HSE06 on three of the defect's structures and on the perfect cell, with the atoms held. Those are the states that were stable in r²SCAN or might become so, and the hybrid hasn't tested any other charge. The valence-band top is the perfect cell's highest level, moved by r²SCAN's step from its k-point to the true top, and the gap of 2.2 eV is HSE06's by our DFT code.", "As the Fermi level rises through the gap, the defect's charge goes from +1 to 0, then −1. (+1/0) lies 1.07 eV above the valence-band top and 1.14 eV below the conduction-band bottom. (0/−1) lies 1.81 eV above the valence-band top and 0.40 eV below the conduction-band bottom.", "Counting from the valence-band top, the study from r²SCAN's energies, in the same gap, has (+1/0) at 1.09 eV; (0/−1) at 2.02 eV.", "At a charge of +1, its 4 nearest B (at first 1.67 to 1.90 Å away) move by up to 0.5 Å outwards. At a charge of 0, with one unpaired electron and 60% of the atoms' spin on one B, its 4 nearest B (at first 1.67 to 1.90 Å away) move by up to 0.4 Å outwards. At a charge of −1, its 4 nearest B (at first 1.67 to 1.90 Å away) move by up to 0.3 Å inwards.", "The remaining notes are on the crystal's structure and ground state.", "Another structure of this formula, a measured one (COD 9017847) in space group R-3m, lies 29 meV per atom below the crystal."]}, "run_times": {"this_property": ["Our DFT code, r²SCAN single point (28 atoms, 48 k-points): 5 s on 4 vCPUs (AMD EPYC).", "Our DFT code, HSE06 single point with band energies (28 atoms, 54 k-points, bands at 7 k-points): 84 s on 16 vCPUs (AMD EPYC).", "Our DFT code, r²SCAN single point with band energies (28 atoms, 108 k-points, bands at 4 k-points): 21 s on 4 vCPUs (AMD EPYC 7R43).", "Our DFT code, r²SCAN DFPT Γ-point phonons, permittivity and Born charges with their ground state (28 atoms, 72 k-points, further k-points of its own for the field's response): 5 s on one H100 GPU.", "pydefect, finite-size charge corrections, 14 runs: 2 to 3 s each on 4 vCPUs, summing to 35 s.", "Its runs, timed or not, include those on the perfect crystal, and the semilocal search for the defect's structures."]}}